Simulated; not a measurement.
{"material": "amorphous Al₀.₆Hf₀.₄O₁.₄₆N₀.₁₆ on 4H-SiC", "family": "amorphous insulators on GaN and silicon carbide", "design": {"channel": "4H-SiC", "host": "Al", "guest": "Hf", "share": 0.4, "nitrogen": 0.1}, "what": "one cell of amorphous Al₀.₆Hf₀.₄O₁.₄₆N₀.₁₆", "formula": "Al27Hf18N7O66", "method": "Quenched from the melt with the learned potential PET-MAD, which also gave the vibrations, and relaxed with its cell in r²SCAN (our DFT code). The gap with vibrations is from one snapshot, so its difference from the gap at rest is noisy. A gap is at Γ. It passes over one filled level for every 20 anions, and up to as many empty ones that are spread over fewer than ten atoms. The optical permittivity is from r²SCAN in VASP.", "check_against_measurements": {"summary": "Barriers for holes were compared with 18 photoemission values from three groups, mostly of simple oxides on GaN. A change of insulator within one group's values was 0.63 eV off, against 1.03 eV for predicting no change, but among the metal oxides alone it was hardly better than predicting no change. Barriers for electrons failed the same check (1.6 eV off, no better than no change), and oxynitrides, the interface's own dipole and the other properties are unchecked.", "properties": {"barrier for holes": {"bar": "missed, with an error in a change of 0.63 eV, where 0.5 was allowed and predicting no change gives 1.03", "least_change_taken_as_resolved": "0.65 eV"}}, "failed": {"barrier for electrons": "an error in a change of 1.63 eV, against a bar of 0.50 and 1.60 for predicting no change"}}, "known_limit": "Against 12 measured cases on GaN and SiC, ten of this method's conduction edges were within about 0.8 eV, as often high as low. MgO's was about 3 eV too low, and that of an oxide of Al and Ti 1.5 eV too high. So a change in the barrier for electrons between insulators was no better than predicting none.", "caveats": ["By our own rule, a cell is partly crystallised if its cations' strongest Bragg peak is over half a perfect crystal's. Glassy ones have 0.15 to 0.4 of it, and some lie between.", "The hybrid's gaps of these glasses can miss those of real films by about 2 eV either way. Silica's is 9.9 eV against a measured 8.9 (Afanas'ev and Stesmans, 2000), and MgO's barriers on GaN are 2.3 eV for holes and 0.1 for electrons, against a measured 1.2 and 2.8 (Supardan and colleagues, 2019)."], "quench_ps": 14.4, "partly_crystallised": false, "density_g_cm3": 5.771, "optical_permittivity_zz": 3.402, "gap_ev": {"r2scan": 4.208, "hse06": 5.239, "dielectric_dependent_pbe0": 6.404, "dielectric_dependent_pbe0_with_vibrations": 6.406}, "cations": {"Al": {"anions_around": 4.481, "median_bond_angstrom": 1.821}, "Hf": {"anions_around": 6.278, "median_bond_angstrom": 2.119}}, "largest_force_left_ev_angstrom": 0.049, "structure_from_learned_potential": {"lattice_angstrom": [[11.368, 0.0, 0.0], [0.0, 11.368, 0.0], [0.0, 0.0, 11.368]], "sites_fractional": [["O", 0.3498, 0.8297, 0.851], ["O", 0.982, 0.9166, 0.7561], ["O", 0.7159, 0.6446, 0.1612], ["O", 0.8019, 0.3974, 0.1548], ["Al", 0.6732, 0.7934, 0.7289], ["Al", 0.5472, 0.2929, 0.2933], ["Al", 0.8761, 0.8861, 0.8838], ["Al", 0.2336, 0.1449, 0.6104], ["O", 0.4844, 0.1262, 0.8863], ["O", 0.9673, 0.8717, 0.4994], ["O", 0.1654, 0.9271, 0.2635], ["Al", 0.7104, 0.1828, 0.429], ["Hf", 0.1315, 0.3232, 0.2292], ["O", 0.303, 0.1147, 0.4644], ["Al", 0.9212, 0.0718, 0.7367], ["Hf", 0.1381, 0.7891, 0.8902], ["Al", 0.1889, 0.0649, 0.8522], ["O", 0.1236, 0.5549, 0.6404], ["O", 0.691, 0.0293, 0.4612], ["Al", 0.7041, 0.4963, 0.2236], ["O", 0.1804, 0.7537, 0.0757], ["Al", 0.9263, 0.405, 0.0494], ["O", 0.3527, 0.2403, 0.6507], ["Al", 0.8321, 0.2412, 0.2156], ["O", 0.8375, 0.0431, 0.865], ["O", 0.7296, 0.5222, 0.3727], ["Al", 0.3549, 0.5559, 0.5031], ["Hf", 0.5928, 0.1957, 0.0106], ["O", 0.9214, 0.6202, 0.5011], ["O", 0.9385, 0.68, 0.1555], ["O", 0.0722, 0.4789, 0.2915], ["O", 0.2284, 0.1587, 0.214], ["O", 0.966, 0.4022, 0.5009], ["Al", 0.945, 0.746, 0.4132], ["O", 0.3204, 0.4551, 0.7305], ["O", 0.3391, 0.8052, 0.232], ["O", 0.5546, 0.442, 0.2307], ["O", 0.1223, 0.2648, 0.6298], ["O", 0.6399, 0.1345, 0.6719], ["Al", 0.8191, 0.9378, 0.5029], ["Hf", 0.3615, 0.8545, 0.6526], ["Hf", 0.8046, 0.4817, 0.5176], ["O", 0.111, 0.4005, 0.8092], ["Hf", 0.3917, 0.6706, 0.9515], ["N", 0.2234, 0.6264, 0.8819], ["O", 0.3595, 0.9891, 0.0852], ["O", 0.4765, 0.4634, 0.5268], ["O", 0.6932, 0.2535, 0.2914], ["Hf", 0.5014, 0.8938, 0.1852], ["N", 0.5275, 0.2242, 0.4438], ["Hf", 0.3845, 0.3037, 0.8318], ["Al", 0.8381, 0.1755, 0.9517], ["Hf", 0.8287, 0.6834, 0.0152], ["O", 0.0516, 0.1248, 0.812], ["O", 0.9787, 0.2811, 0.1573], ["O", 0.092, 0.2355, 0.3772], ["O", 0.6778, 0.9022, 0.2169], ["O", 0.1667, 0.9535, 0.967], ["Hf", 0.1693, 0.0747, 0.3637], ["Al", 0.2303, 0.791, 0.358], ["O", 0.8329, 0.8838, 0.0378], ["Hf", 0.9612, 0.2191, 0.5136], ["O", 0.2389, 0.4482, 0.4983], ["Al", 0.022, 0.2777, 0.8029], ["O", 0.7711, 0.291, 0.5285], ["O", 0.6284, 0.6764, 0.6477], ["O", 0.5126, 0.3465, 0.957], ["O", 0.8843, 0.0638, 0.5858], ["O", 0.0958, 0.0709, 0.5277], ["Hf", 0.0978, 0.9089, 0.6175], ["O", 0.7589, 0.7803, 0.8545], ["N", 0.0933, 0.7, 0.3548], ["N", 0.4778, 0.2326, 0.1567], ["Al", 0.7018, 0.7567, 0.2738], ["Al", 0.1882, 0.4063, 0.6565], ["O", 0.4052, 0.5947, 0.1157], ["O", 0.264, 0.1923, 0.8851], ["Al", 0.4677, 0.3099, 0.5695], ["O", 0.5465, 0.8974, 0.7532], ["O", 0.897, 0.2423, 0.712], ["N", 0.242, 0.0047, 0.7046], ["O", 0.9414, 0.2906, 0.9384], ["O", 0.8032, 0.8008, 0.3807], ["Al", 0.4169, 0.6659, 0.2529], ["Al", 0.4528, 0.0795, 0.4398], ["Hf", 0.0817, 0.5366, 0.4617], ["Al", 0.1708, 0.4792, 0.928], ["Al", 0.6182, 0.9981, 0.61], ["Al", 0.2259, 0.9001, 0.1173], ["O", 0.3291, 0.6394, 0.375], ["O", 0.535, 0.3468, 0.713], ["O", 0.8722, 0.1692, 0.3639], ["Hf", 0.0902, 0.6257, 0.1807], ["Al", 0.3717, 0.1188, 0.177], ["O", 0.081, 0.4745, 0.0596], ["O", 0.7343, 0.8914, 0.6272], ["Al", 0.2434, 0.6202, 0.7175], ["O", 0.5459, 0.7427, 0.2868], ["N", 0.7729, 0.1423, 0.0942], ["O", 0.505, 0.5917, 0.8573], ["O", 0.7155, 0.2497, 0.8874], ["O", 0.2887, 0.3961, 0.2119], ["Al", 0.7411, 0.9855, 0.102], ["Hf", 0.5319, 0.5439, 0.689], ["O", 0.8637, 0.5268, 0.971], ["O", 0.4743, 0.9666, 0.5489], ["O", 0.2425, 0.8637, 0.4974], ["Hf", 0.4741, 0.9513, 0.9102], ["O", 0.176, 0.7743, 0.7082], ["O", 0.5898, 0.0042, 0.0434], ["Hf", 0.7096, 0.2843, 0.712], ["Hf", 0.4194, 0.408, 0.1035], ["O", 0.3054, 0.4131, 0.9647], ["O", 0.7133, 0.466, 0.6671], ["O", 0.9737, 0.7581, 0.9216], ["O", 0.4406, 0.0282, 0.2919], ["O", 0.4899, 0.8051, 0.0275], ["N", 0.3749, 0.6665, 0.6277]]}, "structure_after_r2scan": {"lattice_angstrom": [[11.595, 0.05, 0.124], [0.05, 11.285, 0.102], [0.124, 0.102, 11.207]], "sites_fractional": [["O", 0.3553, 0.8335, 0.8457], ["O", 0.9794, 0.9167, 0.7532], ["O", 0.7153, 0.6459, 0.1593], ["O", 0.8021, 0.3994, 0.1531], ["Al", 0.6775, 0.7917, 0.7322], ["Al", 0.548, 0.2928, 0.2944], ["Al", 0.8767, 0.886, 0.8828], ["Al", 0.2298, 0.1469, 0.6103], ["O", 0.4871, 0.1327, 0.8853], ["O", 0.9683, 0.8738, 0.4943], ["O", 0.1689, 0.927, 0.2644], ["Al", 0.7087, 0.1832, 0.4309], ["Hf", 0.1308, 0.3243, 0.2206], ["O", 0.3012, 0.1164, 0.4642], ["Al", 0.9226, 0.0739, 0.7346], ["Hf", 0.1388, 0.7881, 0.8957], ["Al", 0.1852, 0.0631, 0.852], ["O", 0.1256, 0.5546, 0.6445], ["O", 0.6931, 0.0286, 0.4604], ["Al", 0.7023, 0.4962, 0.2228], ["O", 0.1821, 0.7523, 0.0812], ["Al", 0.9283, 0.4033, 0.0475], ["O", 0.347, 0.243, 0.6501], ["Al", 0.8304, 0.242, 0.2143], ["O", 0.8359, 0.044, 0.8632], ["O", 0.7292, 0.5307, 0.3712], ["Al", 0.3502, 0.5552, 0.5033], ["Hf", 0.5939, 0.1981, 0.0106], ["O", 0.9202, 0.6214, 0.5033], ["O", 0.9389, 0.6759, 0.1614], ["O", 0.0754, 0.4756, 0.2966], ["O", 0.2305, 0.1606, 0.2114], ["O", 0.9619, 0.4025, 0.5037], ["Al", 0.945, 0.747, 0.4096], ["O", 0.3208, 0.456, 0.7325], ["O", 0.3415, 0.8061, 0.2276], ["O", 0.5552, 0.4435, 0.2305], ["O", 0.1203, 0.2664, 0.6335], ["O", 0.6414, 0.1332, 0.6693], ["Al", 0.8209, 0.9389, 0.5004], ["Hf", 0.3559, 0.8547, 0.6492], ["Hf", 0.8036, 0.4849, 0.5164], ["O", 0.1163, 0.3957, 0.814], ["Hf", 0.393, 0.6756, 0.9496], ["N", 0.2266, 0.625, 0.888], ["O", 0.3624, 0.9917, 0.0833], ["O", 0.4728, 0.4652, 0.5235], ["O", 0.6924, 0.257, 0.292], ["Hf", 0.5027, 0.894, 0.1848], ["N", 0.5263, 0.2224, 0.4459], ["Hf", 0.3853, 0.298, 0.8349], ["Al", 0.8366, 0.1774, 0.9491], ["Hf", 0.8328, 0.6827, 0.0177], ["O", 0.0498, 0.1234, 0.8135], ["O", 0.9767, 0.2813, 0.157], ["O", 0.0892, 0.2345, 0.3724], ["O", 0.6739, 0.8998, 0.2183], ["O", 0.1698, 0.9516, 0.9705], ["Hf", 0.171, 0.0752, 0.3635], ["Al", 0.23, 0.7886, 0.3561], ["O", 0.832, 0.8827, 0.0386], ["Hf", 0.9584, 0.2189, 0.508], ["O", 0.2382, 0.4465, 0.4997], ["Al", 0.0225, 0.2783, 0.7963], ["O", 0.7683, 0.2942, 0.5259], ["O", 0.6216, 0.6807, 0.6514], ["O", 0.5128, 0.3489, 0.9564], ["O", 0.8827, 0.0645, 0.5834], ["O", 0.0945, 0.0725, 0.5292], ["Hf", 0.0956, 0.906, 0.6152], ["O", 0.7664, 0.7751, 0.8542], ["N", 0.0938, 0.699, 0.3568], ["N", 0.4793, 0.2327, 0.1597], ["Al", 0.6995, 0.7534, 0.2785], ["Al", 0.1941, 0.4034, 0.6593], ["O", 0.4074, 0.5957, 0.1143], ["O", 0.2666, 0.1836, 0.8856], ["Al", 0.4644, 0.311, 0.5688], ["O", 0.561, 0.9034, 0.7597], ["O", 0.8971, 0.2432, 0.7085], ["N", 0.2361, 0.0032, 0.7022], ["O", 0.9386, 0.2914, 0.934], ["O", 0.8046, 0.8006, 0.3785], ["Al", 0.4175, 0.6656, 0.2524], ["Al", 0.4492, 0.0802, 0.442], ["Hf", 0.0798, 0.5344, 0.4675], ["Al", 0.1758, 0.4742, 0.9311], ["Al", 0.6197, 0.9942, 0.6119], ["Al", 0.2323, 0.8992, 0.1184], ["O", 0.3254, 0.6416, 0.3743], ["O", 0.5324, 0.3443, 0.7103], ["O", 0.8698, 0.1708, 0.3623], ["Hf", 0.0891, 0.6236, 0.1835], ["Al", 0.3724, 0.1195, 0.1772], ["O", 0.0835, 0.4689, 0.0634], ["O", 0.7374, 0.8877, 0.6252], ["Al", 0.2433, 0.6183, 0.7206], ["O", 0.5442, 0.7395, 0.2882], ["N", 0.7715, 0.1426, 0.0946], ["O", 0.5007, 0.5878, 0.8578], ["O", 0.7161, 0.2532, 0.8858], ["O", 0.2866, 0.3986, 0.2126], ["Al", 0.7394, 0.9849, 0.1021], ["Hf", 0.5276, 0.5451, 0.6867], ["O", 0.874, 0.529, 0.9678], ["O", 0.4752, 0.9666, 0.5532], ["O", 0.2416, 0.8637, 0.4953], ["Hf", 0.4758, 0.9559, 0.9087], ["O", 0.1761, 0.7741, 0.7115], ["O", 0.592, 0.0059, 0.0408], ["Hf", 0.7062, 0.2838, 0.7085], ["Hf", 0.4193, 0.4092, 0.1048], ["O", 0.3043, 0.4017, 0.969], ["O", 0.7076, 0.4684, 0.6651], ["O", 0.9778, 0.7607, 0.9251], ["O", 0.4386, 0.0263, 0.2939], ["O", 0.4915, 0.8074, 0.0244], ["N", 0.3712, 0.6672, 0.6268]]}, "run_times": ["r²SCAN and HSE06 on the channel's crystal in our DFT code (8 atoms): 8 s on 16 vCPUs (Intel Xeon).", "melt, quench and vibrations of the glass with PET-MAD, 6 runs (118 atoms): 2,426 to 2,753 s each on 4 vCPUs (AMD EPYC).", "r²SCAN relaxation of the glass in our DFT code, 6 runs (118 atoms): 127 to 663 s each on 16 vCPUs (AMD EPYC, Intel Xeon).", "levels of the glass in our DFT code, once with HSE06 and twice with dielectric-dependent PBE0, 6 runs (118 atoms): 351 to 636 s each on 16 vCPUs (AMD EPYC, Intel Xeon).", "melt and quench of the insulator on the channel with PET-MAD, 10 runs (284 atoms): 878 to 2,027 s each on 16 vCPUs (AMD EPYC, Intel Xeon).", "r²SCAN relaxation of the stack in our DFT code, 10 runs (380 atoms): 196 to 618 s each on 16 vCPUs (AMD EPYC, Intel Xeon)."]}